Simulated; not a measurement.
{"formula": "CuIrTeO6", "space_group": "P-31c", "property": "magnetic ordering temperature, exchange couplings and magnons", "method": {"name": "r²SCAN linear response, with a classical Monte Carlo", "program": "The DFT code and UppASD 6.0.2"}, "notes": ["These values belong to the calculated collinear order, which may well not be the real one, and another order would have others.", "The spins are turned slightly, with all the electrons free to relax, and the energy is mapped on E = −Σ J e·e over pairs of unit vectors, so a positive J favours parallel spins.", "The Curie–Weiss temperature is much rougher than an ordering temperature, and can have the wrong sign where couplings compete.", "A coupling's neighbours are the number of such pairs that an atom of its first site has, on average.", "The values leave out spin–orbit coupling.", "The remaining notes are on the crystal's structure and ground state.", "r²SCAN binds monovalent Cu in oxides too weakly against divalent Cu and the metal, by about 0.1 eV for each Cu atom in our test against measurement. So it makes Cu₂O unstable against CuO and Cu, though the real one is stable.", "Without a U, r²SCAN can turn an insulating oxide or halide with moments into a metal.", "The magnetic orders were compared without spin–orbit coupling, which is strong on Ir, and can change which is lowest.", "r²SCAN can give a metal moments that are too large, or that the real one lacks, and can choose the wrong order."], "caution": "Some of these results are doubtful; see the notes after them.", "structure": {"cell": {"a": 5.143, "c": 8.776}, "sites": [["Cu", "2b", 0, 0, 0], ["Ir", "2c", "1/3", "2/3", 0.25], ["Te", "2d", "2/3", "1/3", 0.25], ["O", "12i", -0.0034, 0.3481, 0.1308]], "relaxed_in": "r²SCAN", "starting_structure": "a calculated one from the Alexandria database"}, "values": {"curie_temperature_K": 332, "mean_field_temperature_K": 458, "curie_weiss_temperature_K": 456, "model_keeps_the_order": true, "magnon_bandwidth_meV": 332, "spin_wave_stiffness_meV_Å2": 512, "exchange_stiffness_pJ_per_m": 4.1, "mean_spins_with_what_they_induce_μB": {"Cu": 0.89, "Ir": 1.11}, "chief_couplings": [{"pair": "Cu–Ir", "distance_Å": 3.69, "neighbours": 6, "J_meV": 13.1}, {"pair": "Cu–Ir", "distance_Å": 6.33, "neighbours": 6, "J_meV": 1.0}, {"pair": "Cu–Ir", "distance_Å": 8.16, "neighbours": 12, "J_meV": -0.41}, {"pair": "Ir–Ir", "distance_Å": 5.14, "neighbours": 6, "J_meV": 12.8}, {"pair": "Ir–Ir", "distance_Å": 5.3, "neighbours": 6, "J_meV": -0.7}, {"pair": "Ir–Ir", "distance_Å": 8.91, "neighbours": 6, "J_meV": -0.8}, {"pair": "Cu–Cu", "distance_Å": 6.76, "neighbours": 6, "J_meV": 1.9}, {"pair": "Cu–Cu", "distance_Å": 6.76, "neighbours": 6, "J_meV": 1.4}]}, "ground_state": {"method": "r²SCAN", "program": "dft", "energy_above_hull_meV_per_atom": 93, "magnetic_order": "ferromagnetic", "kind_of_order_is_decided_in_this_method": false}, "notes_on_the_results": {"notes": ["An oxide or a halide without a gap is often a false metal, whose couplings can be far from the real crystal's.", "In this calculation it is a metal. The moment on O (0.11 μB) counts as induced, and not as a spin. Induced moments are by Hirshfeld's partitioning.", "All of one atom's couplings add up to: Cu +88.4, Ir +140 meV. The model fades them out between 12 and 24 Å, and each sum is of the faded ones, though the chief couplings are given whole.", "In the model this order is stable against every small turn, so no spiral, canting or other order lies lower.", "Moments this small change their size as they turn, which the model leaves out, so the temperatures may be wrong by a factor of two or more.", "The magnons are from linear spin-wave theory without anisotropy. Their stiffness is the geometric mean of three principal values that run from 330 to 640 meV Å². The higher magnons would be broadened by the electrons' spin flips. The model holds these small moments at a fixed size, so its magnons may be far off.", "The response is on a k-mesh of 600 points, with a smearing of 0.1 eV.", "A metal's distant couplings converge slowly. In our test on 142 metals of up to 16 atoms, by the force theorem, a k-mesh 1.5 times as fine, with the couplings faded out by 36 Å, changed the mean-field temperature by a median 1%. It changed those stiffnesses and magnon speeds that we would give as values by a median 3%, and one in ten by over 14%, and it reversed the order's stability against small turns in 9 of the metals.", "The remaining notes are on the crystal's structure and ground state.", "The magnetic order is undecided, since the lowest states are too close to rank with confidence.", "The Cu and Ir ions lie on a symmetry axis and, by a rough count from the net moment, may have their d level partly filled, and no run started from a Jahn–Teller distortion that alternates from ion to ion. So r²SCAN could have missed a gap that needs such a distortion, or an order of the orbitals or charges.", "Spin–orbit coupling takes the ground state's density of states at the Fermi level from 0.38 to 0.46 per eV per atom."]}, "run_times": {"this_property": ["r²SCAN single point (18 atoms, 75 k-points, spin-polarised, light settings): 22 s on 4 vCPUs (Intel Xeon).", "r²SCAN single point with exchange couplings (18 atoms, 600 k-points, spin-polarised): 7.8 min on 16 vCPUs (Intel Xeon).", "UppASD, classical Heisenberg Monte Carlo temperature scan with the model's ground state and spin waves (4 spins and 2,288 couplings per cell, supercells of some thousands of spins): 6.2 min on 2 vCPUs (AMD EPYC).", "Together these used 2.3 vCPU-hours."]}}